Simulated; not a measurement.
{"formula": "SrNH", "space_group": "Pnma", "property": "point defect", "of": {"defect": "O on N's site"}, "method": {"name": "DD-RSH-CAM supercell at one k-point, with the atoms held where r²SCAN left them after a search in PBEsol, and corrected for its size", "program": "VASP 6.6.1, with our DFT code for the band gap and the permittivities, and pydefect 0.10.1 for the correction", "known_error": "Seventeen donors' levels were 0.19 eV from measured ones on average, but the six deeper than 0.1 eV were 0.4 off and the worst 1.7."}, "notes": ["Charges from +1 to −1 were calculated, in a supercell of 72 atoms whose images lie 10.2 Å apart. There, at one mean-value k-point, away from Γ, VASP relaxed eleven defect structures with PBEsol, and then, with r²SCAN, the best at each charge that the defect held. A relaxation stops, often at its first step in the second functional, once it is predicted to gain under 4 meV more in the first or 8 meV in the second, and that gain is counted. One that runs out of steps may have up to 50 meV left. The size correction (after Kumagai and Oba) uses a static permittivity of 18 to 45 by axis.", "VASP then ran DD-RSH-CAM on four of the defect's structures and on the perfect cell, with the atoms held. Those are the states that were stable in r²SCAN or might become so, and the hybrid hasn't tested any other charge. The valence-band top is the perfect cell's highest level, moved by r²SCAN's step from its k-point to the true top, and the gap of 4.1 eV is DD-RSH-CAM's by our DFT code. DD-RSH-CAM's share of exact exchange falls from 100% at short range to 23% at long range, which is the inverse of the crystal's electronic permittivity, and is half way between at 0.4 Å.", "Only the nearest neighbours are listed, so longer bonds may be left out.", "The remaining notes are on the crystal's structure and ground state.", "The gap in r²SCAN is typically 20 to 30% too narrow, by our tests."], "caution": "Some of these results are doubtful; see the notes after them.", "values": {"host_band_gap_eV": 4.11, "stable_charges": [1, -1], "transition_levels": [{"charges": "+1/-1", "above_valence_band_eV": 2.87, "below_conduction_band_eV": 1.24}]}, "structure": {"cell": {"a": 7.535, "b": 3.945, "c": 5.6}, "sites": [["Sr", "4c", 0.1472, 0.25, 0.1918], ["N", "4c", 0.1156, 0.25, 0.7371], ["H", "4c", 0.018, 0.25, 0.6084]], "relaxed_in": "r²SCAN", "starting_structure": "a calculated one from the Materials Project"}, "ground_state": {"method": "r²SCAN", "program": "our DFT code", "energy_above_hull_meV_per_atom": 0, "magnetic_order": "none"}, "notes_on_the_results": {"notes": ["As the Fermi level rises through the gap, the defect's charge goes from +1 to −1. (+1/−1) lies 2.87 eV above the valence-band top and 1.24 eV below the conduction-band bottom. It takes more than one electron at once (negative U), and there the charge 0 lies 0.63 eV higher.", "Counting from the valence-band top, the study from r²SCAN's energies, in HSE06's gap of 3.2 eV, has (+1/−1) at 2.06 eV. That puts (+1/−1) 1.11 eV below HSE06's conduction-band bottom.", "At a charge of +1, it has 1 H at 0.97 Å, where N had 1 H at 1.03 Å. At a charge of −1, it has 3 Sr at 2.37 to 2.47 Å and 2 H at 2.50 to 2.75 Å, where N had 1 H at 1.03 Å and 1 Sr at 2.56 Å, and lies 0.5 Å off the site, and 3 H atoms have moved 0.8 to 1.0 Å off their sites.", "At a charge of +1, DD-RSH-CAM leaves a force of 0.8 eV/Å, net of any in the perfect cell, on an atom, so that state might gain up to some tenths of an eV by relaxing.", "The remaining notes are on the crystal's structure and ground state.", "Learned potentials relaxed some other structures of this formula and put them higher, and DFT didn't calculate them, so one may still be lower."]}, "run_times": {"this_property": ["Our DFT code, r²SCAN DFPT permittivity and Born charges with their ground state (12 atoms, 96 k-points, further k-points of its own for the field's response): 41 s on 4 vCPUs (AMD EPYC).", "Our DFT code, RPA@r²SCAN dielectric matrix at one q-point with its ground state (12 atoms, 4 k-points, 694 empty bands, 150 eV screening cutoff): 10 s on 16 vCPUs (Intel Xeon).", "Our DFT code, DD-RSH-CAM single point (12 atoms, 64 k-points): 19 s on 16 vCPUs (AMD EPYC).", "Our DFT code, DD-RSH-CAM's screened stand-in single point with band energies (12 atoms, 64 k-points, bands at 1 k-point): 63 s on 16 vCPUs (Intel Xeon).", "Our DFT code, r²SCAN single point (12 atoms, 48 k-points): 6 s on 4 vCPUs (Intel Xeon).", "Our DFT code, HSE06 single point with band energies (12 atoms, 64 k-points, bands at 1 k-point): 32 s on 16 vCPUs (AMD EPYC).", "Our DFT code, r²SCAN single point with band energies (12 atoms, 108 k-points, bands at 4 k-points): 8 s on 4 vCPUs (Intel Xeon).", "Our DFT code, r²SCAN DFPT Γ-point phonons, permittivity and Born charges with their ground state (12 atoms, 96 k-points, further k-points of its own for the field's response): 24 s on 16 vCPUs (AMD EPYC).", "pydefect, finite-size charge corrections, 19 runs: 2 to 5 s each on 4 vCPUs, summing to 69 s.", "Its runs, timed or not, include those on the perfect crystal, and the semilocal search for the defect's structures."]}}